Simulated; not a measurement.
{"formula": "Sr3Pd2Pt2Ga4", "space_group": "P-3m1", "property": "Bader charges", "method": {"name": "r²SCAN, with Bader's analysis of the density", "program": "our DFT code", "known_error": "In our tests on over 100 crystals, our DFT code's and VASP's mean charges of an element differed by 0.01 e in the median, and by about 0.3 e at most, in perchlorates, where our DFT code's match a calculation with all the electrons."}, "notes": ["Sites are numbered by element in the order of the structure's list, and are given only where an element's atoms differ by 0.05 e or more.", "A Bader charge is not an oxidation state: in a salt it's usually smaller, and in an alloy it also counts how the atoms share the space.", "Our own script averages the atoms' charges, and gives any maximum of the density on a bond between two like atoms of a non-metal or metalloid to those atoms.", "Electrons between the atoms, as in an electride, count as an atom's unless the density has a maximum there.", "The values leave out spin–orbit coupling."], "values": {"mean_charges_e": {"Sr": 1.4, "Pd": -1.01, "Pt": -1.53, "Ga": 0.22}, "charges_of_unlike_sites_e": {"Ga1": 0.13, "Ga2": 0.31}, "mean_basin_volumes_Å3": {"Sr": 19.5, "Pd": 27.5, "Pt": 32.8, "Ga": 19.7}}, "structure": {"cell": {"a": 4.313, "c": 16.024}, "sites": [["Sr", "1a", 0, 0, 0], ["Sr", "2c", 0, 0, 0.2804], ["Pd", "2d", "1/3", "2/3", 0.4137], ["Pt", "2d", "1/3", "2/3", 0.8609], ["Ga", "2d", "1/3", "2/3", 0.1413], ["Ga", "2d", "1/3", "2/3", 0.5693]], "relaxed_in": "r²SCAN", "starting_structure": "a calculated one from the Alexandria database"}, "ground_state": {"method": "r²SCAN", "program": "our DFT code", "energy_above_hull_meV_per_atom": 118, "magnetic_order": "none"}, "run_times": {"this_property": ["Our DFT code, r²SCAN single point with Bader charges (11 atoms, 441 k-points): 22 s on 4 vCPUs (AMD EPYC)."]}}